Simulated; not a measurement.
{"formula": "Zr3Ni4Ge4", "space_group": "Immm", "property": "Bader charges", "method": {"name": "r²SCAN, with Bader's analysis of the density", "program": "our DFT code", "known_error": "In our tests on over 100 crystals, our DFT code's and VASP's mean charges of an element differed by 0.01 e in the median, and by about 0.3 e at most, in perchlorates, where our DFT code's match a calculation with all the electrons."}, "notes": ["Sites are numbered by element in the order of the structure's list, and are given only where an element's atoms differ by 0.05 e or more.", "A Bader charge is not an oxidation state: in a salt it's usually smaller, and in an alloy it also counts how the atoms share the space.", "Our own script averages the atoms' charges, and gives any maximum of the density on a bond between two like atoms of a non-metal or metalloid to those atoms.", "Electrons between the atoms, as in an electride, count as an atom's unless the density has a maximum there."], "structure": {"cell": {"a": 3.92, "b": 6.5, "c": 12.926}, "sites": [["Zr", "2a", 0, 0, 0], ["Zr", "4j", 0.5, 0, 0.3719], ["Ni", "8l", 0, 0.3009, 0.3226], ["Ge", "4h", 0, 0.1994, 0.5], ["Ge", "4i", 0, 0, 0.2133]], "relaxed_in": "r²SCAN", "starting_structure": "a calculated one from the Materials Cloud three-dimensional crystals database, as copied in the data set Massive Atomic Diversity"}, "values": {"mean_charges_e": {"Zr": 1.59, "Ni": -0.42, "Ge": -0.78}, "charges_of_unlike_sites_e": {"Zr1": 1.53, "Zr2": 1.62, "Ge1": -1.08, "Ge2": -0.47}, "mean_basin_volumes_Å3": {"Zr": 13.9, "Ni": 13.1, "Ge": 17.7}}, "ground_state": {"method": "r²SCAN", "program": "our DFT code", "energy_above_hull_meV_per_atom": 0, "magnetic_order": "none"}, "run_times": {"this_property": ["Our DFT code, r²SCAN single point with Bader charges (11 atoms, 512 k-points): 35 s on 4 vCPUs (AMD EPYC)."]}}